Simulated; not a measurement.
{"film": "amorphous Ga–Zn oxide (Ga:Zn = 1:1)", "defect": "one added H", "method": "Plane-wave PAW DFT in VASP 6.6.1, with the potentials In_d, Ga_d_GW, Zn, O and H, at 450 eV, in a periodic amorphous cell of about 72 metal atoms, made self-consistent at the one k-point (¼, ¼, ¼). Each run begins with a rough one in PBEsol, which in a charged cell gives a BRMIX warning, as it starts from neutral atoms. Every run is a single point at a structure that r²SCAN relaxed in our DFT code, in a cell that a learned potential had quenched. A defect's structure is a minimum from a search about one site. It needn't be the lowest there, nor its charge the stable one. The cell has one defect for about 100 O, and a uniform background cancels any charge. Its O are matched to the perfect film's by the least movement, which also names any vacant site, and a distance from the defect is from the nearest of that site and its H. r²SCAN and LAK are meta-GGAs, and HSE06 is a screened hybrid. A shift is a core electron's binding energy, as XPS sees it, less its element's mean in the perfect cell. An initial-state shift has no hole, and is that of the depth of r²SCAN's 1s level, for the metals too. A shift with the hole comes from the cost in total energy of taking an electron from one atom's O 1s, In 3d, Ga 2p or Zn 2p shell and out of the cell, while the valence electrons relax, without spin, and the atoms and the other core electrons are held. That cost less the 1s level's depth is set against its mean over eight O, or two atoms of that metal, drawn at random from the perfect cell, and the difference is added to the initial-state shift. A defect's cell is aligned with the perfect one on the levels of the half of the atoms that lie furthest from the defect. The atoms described are any hydroxyl's O, the nearest metal to any H on metal and, where electrons are trapped, the nearby metal or pair of metals whose spheres gain most s electrons in r²SCAN. Beside an H, those must also match the metals that hold the electrons in our DFT code. If that leaves no O or no metal, the most changed one is added, which is that within 4 Å whose 1s level the defect moves most, up or down. In, Ga and Zn count as bonded to O within 2.65, 2.35 and 2.5 Å, and to H within 2.45, 2.2 and 2.25, and H to O within 1.3.", "film's_making": "The film is modelled by 8 cubic, periodic and stoichiometric cells of 162 atoms, with no surface and no hydrogen of their own. A learned potential cooled each from a melt, at 10 K/ps from 1,900 to 700 K, at no pressure. r²SCAN relaxed the cells to zero pressure, though a cube keeps a shear stress of about 1 GPa, and aged them: it put a vacancy (neutral, and +2) or a proton at each O, or a hydride beside each metal atom, relaxed, undid that and relaxed again, and kept any form that was over 0.04 eV lower with no O–O or metal–metal bond. A wider search can still find lower ones. A sputtered or ALD film isn't made so, and its structure may differ.", "known_errors": "An initial-state shift can have the wrong sign beside a defect: in our first 450 or so defects, r²SCAN's hole added 0.4 to 1.0 eV at a hydroxyl, and took 0.3 to 1.0 eV from a metal with trapped electrons, 0.2 ± 0.1 from a hydride's metal and 0.1 ± 0.2 from an O beside a vacancy. Beside a charged defect that was alone, with no free carriers, the shifts would be roughly 0.2 eV higher for each positive charge and lower for each negative one, which can be 100% of them, and that isn't added. The few drawn atoms leave the zero of the shifts with a hole unsure by about 0.04 eV, or 8% of a shift of 0.5 eV. In five defects' cells, a cutoff of 600 eV or four k-points moved r²SCAN's shifts by at most 0.01 eV, or 2% of their mean size. Between gases, such shifts were within about 5% of those of PySCF with all electrons, though each metal had only two or three gases. No larger cell was tried, and no second code has repeated a film.", "lab_check": "Against hydroxyls' measured O 1s shifts in eight crystalline hydroxides and oxyhydroxides, r²SCAN's were 14% (0.16 eV) off on average, mostly too small, which passes our bar of 25%. LAK's and HSE06's were 12% off. In amorphous InGaZnO₄, ZnGa₂O₄ and ZnAl₂O₄, seven separations of O 1s from a metal's line, less the same in that metal's own oxide, were 92% (0.23 eV) off in r²SCAN, which misses that bar, though the sources themselves scatter by 0.1 to 0.3 eV. The shifts of metal–metal bonds in GaSe and InSe had the right sign and were 33% too small, but are too few for a test. No shift at a vacancy or a hydride was checked.", "series": "XPS shifts: added H atoms in amorphous Ga–Zn oxide (Ga:Zn = 1:1)", "cell": {"name": "cell 6, site 87", "atoms_with_no_defect": "Ga36 Zn36 O90", "side_Å": 12.66, "film's_density_g/cm³": 5.17}, "charge": "−1", "hydrogen_is": "a hydroxyl", "atoms_within_4_Å_of_the_defect_or_described_below,_by_their_numbers_in_this_cell,_xyz_in_Å": "H 162: 0.00 0.00 0.00; O 153: -0.27 -0.78 0.54; O 161: 0.81 1.50 -0.50; Zn 42: 0.17 -0.19 2.39; Ga 10: -1.53 -1.97 -0.19; Ga 1: -0.66 2.09 -1.40; Zn 62: 2.42 -0.82 -0.52; O 157: -1.17 0.64 -2.51; O 110: -0.87 -2.06 -1.88; Ga 5: 0.06 -0.73 -2.83; O 81: -2.10 2.03 -0.26; O 147: -1.53 0.87 2.46; Zn 53: 1.16 2.54 1.26; O 87: 1.79 -0.89 -2.39; O 131: 1.64 1.15 2.62; Ga 17: -1.92 2.44 1.53; O 124: -3.22 -1.26 -0.37; Zn 55: -3.44 0.67 -0.41; Zn 49: 2.63 2.19 -1.12; O 77: 3.64 0.66 -0.54; O 99: -1.79 -3.19 1.15; Ga 2: 2.34 -3.06 0.37; O 107: -0.50 3.56 1.54; O 134: 0.33 -1.70 3.52", "about_this_form": ["Its H is bonded as at charge +1, and metals nearby trap the two further electrons. Except in Ga-rich films with no In, such forms nearly always lie over their site's form at +1 in HSE06, even with the Fermi level at the conduction edge."], "atoms": [{"line": "O 1s of atom 153", "is": "a hydroxyl's O", "neighbours_(and_how_many_O_each_metal_has)": "Ga at 1.88 Å (4 O), Zn at 1.99 Å (4 O); H at 0.985 Å", "from_the_defect_Å": 0.99, "in_the_perfect_film": "Ga at 1.82 Å (4 O), Zn at 1.92 Å (4 O), Zn at 2.00 Å (4 O)", "moved_from_there_Å": 1.89, "initial-state_shift_in_r²SCAN_eV": 0.45, "of_which_the_change_from_the_perfect_film_eV": 0.54, "shift_with_the_hole_eV": {"r²SCAN": 1.0, "LAK": 1.12, "HSE06": 1.01}}, {"line": "Ga 2p of atom 2", "is": "a metal with a share of the trapped electrons", "neighbours": "O at 1.94, 1.94 and 1.96 Å; nearest metal Zn at 2.41 Å", "from_the_defect_Å": 3.87, "in_the_perfect_film": "O at 1.82, 1.86, 1.89 and 1.90 Å; nearest metal Zn at 3.12 Å", "moved_from_there_Å": 0.34, "s_electrons_gained_in_r²SCAN": 0.15, "initial-state_shift_in_r²SCAN_eV": 0.04, "of_which_the_change_from_the_perfect_film_eV": -0.16, "shift_with_the_hole_eV": {"r²SCAN": -0.34, "LAK": -0.32, "HSE06": -0.38}}, {"line": "Zn 2p of atom 62", "is": "a metal with a share of the trapped electrons", "neighbours": "O at 1.91 and 1.97 Å; nearest metal Ga at 2.41 Å", "from_the_defect_Å": 2.61, "in_the_perfect_film": "O at 1.92, 1.93, 1.94 and 2.07 Å; nearest metal Zn at 2.78 Å", "moved_from_there_Å": 0.74, "s_electrons_gained_in_r²SCAN": 0.1, "initial-state_shift_in_r²SCAN_eV": 0.73, "of_which_the_change_from_the_perfect_film_eV": 1.05, "shift_with_the_hole_eV": {"r²SCAN": 0.1, "LAK": 0.05, "HSE06": 0.02}}], "other_atoms_within_4_Å": {"columns": "the atom (and its neighbours), its distance from the defect in Å, its initial-state shift in r²SCAN, and the change in that from the perfect film, in eV", "rows": ["O 161 (GaZn2, was GaZn3) 1.78 -0.20 -0.21", "Zn 42 (4 O) 2.40 0.04 0.13", "Ga 10 (4 O) 2.50 0.18 -0.25", "Ga 1 (4 O) 2.60 0.01 0.02", "O 157 (Ga3) 2.84 0.50 0.02", "O 110 (Ga3) 2.92 -0.02 -0.16", "Ga 5 (4 O) 2.93 -0.08 0.02", "O 81 (Ga2Zn) 2.93 -0.03 0.18", "O 147 (Ga2Zn) 3.02 0.09 0.01", "Zn 53 (4 O) 3.06 0.01 -0.02", "O 87 (GaZn2) 3.11 -0.34 -0.07", "O 131 (GaZn3) 3.30 0.63 0.05", "Ga 17 (4 O) 3.46 -0.29 0.05", "O 124 (Ga2Zn) 3.48 0.13 -0.07", "Zn 55 (4 O) 3.53 -0.04 0.07", "Zn 49 (4 O) 3.60 -0.05 -0.10", "O 77 (GaZn2) 3.73 -0.31 0.06", "O 99 (Ga2Zn) 3.83 0.20 -0.19", "O 107 (Ga2Zn) 3.91 0.08 0.10", "O 134 (GaZn2) 3.92 -0.34 0.15"]}, "initial-state_shifts_in_r²SCAN_of_the_cell's_89_O_other_than_a_hydroxyl's": {"mean_change_from_the_perfect_film_of_the_12_within_4_Å_eV": -0.01, "greatest_eV": {"here": 1.02, "at_the_same_sites_in_the_perfect_film": 1.06}, "number_over_+0.8_eV": {"here": 1, "at_the_same_sites_in_the_perfect_film": 1}}, "rough_addition_to_the_shifts_beside_the_defect_if_it_were_alone,_with_no_background_or_free_carriers,_as_a_point_charge_in_the_film's_calculated_static_permittivity_eV": -0.25, "mean_seconds_for_one_hole_on_16_vCPUs,_with_the_last_two_starting_from_r²SCAN's_orbitals": {"the start in PBEsol": 249, "r²SCAN": 296, "LAK": 312, "HSE06": 2668}, "run_times": ["r²SCAN ground state, with core levels and field gradients, in VASP, 2 runs (162 to 163 atoms): 504 to 529 s each on 16 vCPUs (AMD EPYC).", "single points with a core hole in r²SCAN, then LAK, then HSE06, in VASP, 3 runs (163 atoms): 3,126 to 4,265 s each on 16 vCPUs (AMD EPYC, Intel Xeon).", "LAK ground state, with core levels and field gradients, in VASP (163 atoms): 841 s on 16 vCPUs (AMD EPYC).", "HSE06 ground state, with core levels and field gradients, in VASP (163 atoms): 2,742 s on 16 vCPUs (Intel Xeon)."]}